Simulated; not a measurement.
{"material": "amorphous SiO₂/largely crystalline HfO₂ with an oxide layer of 50% Ag and 50% Ba", "family": "dipole layers between amorphous silica and largely crystalline hafnia", "design": {"dopant": "Ag", "codopant": "Ba", "share": 50}, "added_cations_1e14_per_cm2": {"Ag": 3.63, "Ba": 3.63}, "method": "Learned potentials made this structure. NEP89 quenched the two films, and PET-MAD relaxed them, and then, with every mass set to 25 u, melted the middle of the stack at 5000 K, held it at 3200 K for 4.5 ps, cooled it to 1400 K in 9 ps and then to 100 K, and relaxed it. r²SCAN at 500 eV (PAW, Γ point, dipole correction) then relaxed it for up to 12 steps, towards 0.12 eV/Å. Atoms tagged 0 stayed where the potentials put them, and those tagged 2 moved as one body. The undoped stacks' and crystalline oxides' values were calculated beforehand in the DFT code, with the same PAW files. A threshold shift is the vacuum step of a blank, which is the same stack with a layer of HfO₂, less this stack's.", "check_against_measurements": "This method missed its check: for six elements, differences between mean shifts were 0.32 V off, where 0.25 was allowed and predicting no change gives 0.44. That supports a large change's direction, and not its size. The other quantities are unchecked. No measured shift was compared for Ag. No measured shift was compared for Ba.", "limits": "There is no silicon channel, gate metal or fixed charge, and the layer was put at the interface by hand. The potentials have no explicit long-range electrostatics. PET-MAD's energies favour large dipoles more than r²SCAN's do, so it probably exaggerates differences between layers. The slab's free faces can set its gap. The melt's height is fixed by an assumed volume for each oxide, which the added thickness mostly repeats.", "note": "This is one small glass. Its step scatters from glass to glass by 0.6 to 1.2 V, depending on the layer, so only the mean of many is a prediction. A state's shares are as the DFT code divides it among the atoms, and another division would give other shares.", "zero_of_the_shifts": "The blank only adds HfO₂ to HfO₂, which should shift nothing, yet its vacuum step lies 0.26 ± 0.05 V from that of the stack with no layer, for an unknown cause. So the zero of these shifts is unsure by about that much, and those from the blank were mostly more negative than the measured ones.", "threshold_shift_of_all_cells_V": {"mean": -1.157, "standard_error": 0.089, "cells": 121, "mean_from_the_stack_with_no_layer": -0.899}, "r2SCAN": {"vacuum_step_hafnia_less_silica_eV": 0.903, "slab_gap_eV": 1.675, "highest_filled_state_shares": {"O": 0.44, "Si": 0.0, "Hf": 0.03, "Ba": 0.01, "Ag": 0.51}, "lowest_empty_state_shares": {"O": 0.55, "Si": 0.14, "Hf": 0.0, "Ba": 0.0, "Ag": 0.31}, "threshold_shift_V": -2.331, "largest_force_left_eV_per_angstrom": 0.109, "dopants": {"Ag": {"effective_coordination_number": 3.79, "oxygen_bond_angstrom": 2.346, "share_of_its_oxygens_on_Si": 0.67, "share_of_its_oxygens_on_Hf": 0.33}, "Ba": {"effective_coordination_number": 4.98, "oxygen_bond_angstrom": 2.681, "share_of_its_oxygens_on_Si": 0.39, "share_of_its_oxygens_on_Hf": 0.67}}, "Si_O_Si_bridges": 43, "oxygens_on_one_Si": 10, "O_O_bonds": 0}, "structure_from_the_learned_potentials": {"cell_angstrom": [10.5, 10.5, 29.0], "elements": "O Si Si Si O O O Si O O O Si Si O Si O Si Si Si O Si O O Si O O O Si Si O O O O O Si O O Si O O Si O O O O Si O O Si O O O O Si O Si O O O Si Si O O Si O O O O O O O O O O O O O O O Hf O O O Hf O O O Hf O O Hf O Hf O O O O Hf O O O Hf O O Hf O O Hf Hf Hf O O O Hf O Hf O O O O O Hf Hf Hf Hf O O O Hf Hf O O Hf O O O Hf Hf Hf O Hf O O O Ba Ag O Ag Ba O Ag O Ba Ag O O Ba O", "tags": "00111100000110111001000110100110001110100111110011010100111110001101111012212111111212121221211121122221122121122121221212122111122212221121222111111111111111", "positions_angstrom": [[3.377, 3.662, 5.833], [4.443, 4.417, 6.817], [7.26, 6.725, 8.936], [1.622, 10.478, 19.157], [7.522, 6.981, 12.635], [0.368, 3.149, 12.099], [4.053, 10.207, 8.282], [3.452, 9.07, 7.279], [10.32, 10.194, 5.647], [0.429, 7.787, 6.93], [9.6, 4.135, 7.145], [4.291, 7.21, 12.043], [5.192, 0.542, 8.994], [0.727, 4.237, 5.19], [7.04, 2.871, 11.606], [5.763, 1.85, 8.098], [1.44, 7.129, 11.222], [1.226, 7.245, 8.279], [0.24, 4.218, 8.263], [2.419, 4.433, 13.396], [5.361, 7.169, 6.762], [0.87, 9.965, 8.102], [9.397, 2.346, 5.156], [6.877, 8.522, 12.521], [0.388, 1.448, 10.045], [4.699, 8.564, 6.375], [3.595, 7.744, 13.426], [9.644, 3.925, 5.558], [10.428, 0.563, 8.777], [1.221, 8.298, 12.322], [9.034, 10.41, 9.28], [4.219, 6.012, 6.694], [7.773, 5.666, 7.789], [6.551, 6.678, 5.77], [2.281, 8.8, 13.519], [6.194, 3.382, 10.21], [8.522, 2.317, 11.06], [0.819, 9.331, 6.602], [7.33, 4.31, 12.331], [2.749, 7.837, 8.117], [1.814, 3.294, 6.036], [8.169, 8.029, 9.213], [10.06, 4.728, 19.181], [5.448, 8.326, 11.669], [5.173, 5.85, 12.228], [0.931, 4.552, 12.927], [6.019, 4.172, 6.425], [0.948, 5.666, 8.375], [7.871, 9.483, 9.887], [6.441, 10.161, 9.458], [9.992, 1.498, 7.524], [0.766, 5.754, 11.743], [1.41, 1.772, 5.626], [5.019, 2.9, 9.215], [2.364, 9.515, 6.151], [7.235, 5.285, 6.28], [3.077, 6.999, 10.994], [4.335, 1.598, 9.962], [0.805, 7.667, 9.802], [10.089, 2.694, 10.798], [6.771, 5.75, 11.888], [4.112, 3.984, 8.342], [5.928, 7.349, 8.29], [10.37, 1.303, 5.942], [7.018, 5.931, 10.289], [10.044, 3.834, 9.633], [1.483, 3.366, 7.634], [7.87, 9.364, 11.496], [2.686, 10.317, 13.235], [1.494, 8.616, 14.882], [6.319, 1.802, 12.489], [8.346, 4.826, 5.163], [10.211, 2.314, 17.799], [3.417, 5.399, 22.026], [10.416, 0.148, 22.023], [8.406, 9.384, 19.265], [6.915, 7.926, 21.836], [5.246, 3.955, 19.963], [3.249, 7.067, 18.056], [3.378, 8.149, 19.673], [10.364, 7.177, 18.145], [1.69, 1.396, 19.994], [5.262, 10.253, 16.347], [10.417, 3.925, 23.412], [3.813, 2.026, 17.911], [8.665, 2.631, 23.783], [7.285, 4.342, 18.716], [1.666, 1.261, 22.306], [6.862, 6.977, 18.137], [5.165, 7.883, 23.792], [3.417, 3.923, 23.409], [2.998, 10.015, 18.444], [5.168, 1.26, 22.306], [8.713, 1.858, 20.154], [1.743, 6.765, 20.22], [3.481, 4.6, 18.347], [3.415, 2.672, 21.823], [8.901, 0.746, 17.469], [5.147, 1.436, 20.168], [1.67, 5.071, 23.843], [3.416, 0.145, 22.02], [8.666, 6.517, 22.323], [1.665, 2.631, 23.777], [5.422, 5.12, 16.516], [1.675, 5.553, 18.542], [8.666, 10.328, 23.84], [10.417, 5.401, 22.03], [6.876, 8.175, 19.746], [10.415, 9.18, 23.419], [10.195, 3.65, 15.889], [8.561, 2.197, 15.856], [5.166, 2.63, 23.778], [10.409, 2.676, 21.825], [8.664, 5.812, 18.289], [5.167, 5.07, 23.842], [10.169, 8.4, 19.677], [10.407, 7.928, 21.837], [8.664, 7.884, 23.798], [6.927, 1.272, 18.144], [6.915, 2.674, 21.824], [1.145, 4.76, 16.795], [8.666, 1.264, 22.309], [6.84, 2.609, 19.706], [5.168, 6.512, 22.32], [6.918, 3.923, 23.411], [9.153, 10.005, 16.054], [5.109, 6.8, 20.163], [8.885, 5.312, 16.433], [4.958, 0.418, 18.102], [3.416, 9.179, 23.415], [6.918, 5.399, 22.028], [1.667, 10.326, 23.837], [10.497, 2.89, 19.671], [5.165, 10.326, 23.838], [1.664, 7.884, 23.79], [8.668, 5.072, 23.844], [5.362, 5.401, 18.475], [3.524, 2.975, 19.636], [6.916, 9.178, 23.418], [1.744, 3.925, 19.89], [1.666, 6.514, 22.32], [6.917, 0.146, 22.023], [3.414, 7.924, 21.835], [8.635, 6.937, 20.204], [0.07, 0.555, 14.041], [7.904, 2.604, 8.197], [6.741, 9.072, 13.982], [6.824, 0.727, 14.953], [9.794, 7.436, 15.205], [1.564, 9.243, 20.228], [4.509, 0.77, 12.865], [0.174, 10.249, 18.474], [3.291, 3.535, 15.583], [6.916, 3.644, 15.986], [0.98, 2.392, 15.183], [10.328, 4.78, 14.111], [4.906, 7.868, 15.798], [5.229, 9.228, 19.31]]}, "structure_after_r2SCAN": {"cell_angstrom": [10.5, 10.5, 29.0], "elements": "O Si Si Si O O O Si O O O Si Si O Si O Si Si Si O Si O O Si O O O Si Si O O O O O Si O O Si O O Si O O O O Si O O Si O O O O Si O Si O O O Si Si O O Si O O O O O O O O O O O O O O O Hf O O O Hf O O O Hf O O Hf O Hf O O O O Hf O O O Hf O O Hf O O Hf Hf Hf O O O Hf O Hf O O O O O Hf Hf Hf Hf O O O Hf Hf O O Hf O O O Hf Hf Hf O Hf O O O Ba Ag O Ag Ba O Ag O Ba Ag O O Ba O", "tags": "00111100000110111001000110100110001110100111110011010100111110001101111012212111111212121221211121122221122121122121221212122111122212221121222111111111111111", "positions_angstrom": [[3.377, 3.662, 5.833], [4.443, 4.417, 6.817], [7.281, 6.749, 8.918], [1.593, 11.115, 18.926], [7.459, 7.046, 12.648], [0.377, 3.189, 12.078], [4.053, 10.207, 8.282], [3.452, 9.07, 7.279], [10.32, 10.194, 5.647], [0.429, 7.787, 6.93], [9.6, 4.135, 7.145], [4.262, 7.214, 11.981], [5.188, 0.554, 8.981], [0.727, 4.237, 5.19], [7.059, 2.931, 11.564], [5.755, 1.859, 8.079], [1.396, 7.132, 11.161], [1.226, 7.245, 8.279], [0.24, 4.218, 8.263], [2.391, 4.744, 13.131], [5.361, 7.169, 6.762], [0.87, 9.965, 8.102], [9.397, 2.346, 5.156], [6.819, 8.581, 12.456], [0.401, 1.444, 10.046], [4.699, 8.564, 6.375], [3.594, 7.775, 13.359], [9.644, 3.925, 5.558], [10.428, 0.563, 8.777], [1.145, 8.171, 12.386], [9.016, 10.45, 9.252], [4.219, 6.012, 6.694], [7.773, 5.666, 7.789], [6.551, 6.678, 5.77], [2.295, 8.851, 13.408], [6.228, 3.429, 10.151], [8.526, 2.348, 11.023], [0.819, 9.331, 6.602], [7.342, 4.362, 12.292], [2.749, 7.837, 8.117], [1.814, 3.294, 6.036], [8.192, 8.067, 9.098], [9.965, 5.344, 18.923], [5.42, 8.322, 11.574], [5.152, 5.852, 12.132], [0.874, 4.698, 12.758], [6.019, 4.172, 6.425], [0.948, 5.666, 8.375], [7.869, 9.49, 9.826], [6.441, 10.162, 9.39], [9.992, 1.498, 7.524], [0.648, 5.741, 11.453], [1.41, 1.772, 5.626], [5.031, 2.91, 9.207], [2.364, 9.515, 6.151], [7.235, 5.285, 6.28], [3.034, 7.03, 10.937], [4.355, 1.612, 9.96], [0.788, 7.748, 9.76], [10.1, 2.694, 10.792], [6.766, 5.805, 11.877], [4.112, 3.984, 8.342], [5.928, 7.349, 8.29], [10.37, 1.303, 5.942], [7.08, 5.99, 10.287], [10.035, 3.81, 9.609], [1.483, 3.366, 7.634], [7.855, 9.34, 11.417], [2.673, 10.301, 12.857], [1.657, 8.883, 14.856], [6.318, 1.854, 12.405], [8.346, 4.826, 5.163], [10.161, 2.842, 17.605], [3.35, 6.095, 21.757], [10.349, 0.844, 21.754], [8.386, 10.026, 18.918], [6.848, 8.622, 21.567], [5.156, 4.612, 19.699], [3.286, 7.659, 17.85], [3.356, 8.818, 19.422], [10.314, 7.763, 17.835], [1.636, 2.052, 19.723], [5.163, 10.896, 16.066], [10.35, 4.621, 23.143], [3.727, 2.646, 17.647], [8.598, 3.327, 23.514], [7.21, 4.998, 18.492], [1.599, 1.958, 22.037], [6.801, 7.624, 17.868], [5.098, 8.58, 23.522], [3.35, 4.62, 23.14], [2.959, 10.639, 18.2], [5.101, 1.957, 22.037], [8.637, 2.502, 19.907], [1.598, 7.473, 19.909], [3.394, 5.206, 18.058], [3.348, 3.368, 21.553], [8.844, 1.226, 17.322], [5.066, 2.104, 19.899], [1.603, 5.767, 23.574], [3.349, 0.842, 21.751], [8.599, 7.213, 22.054], [1.598, 3.327, 23.508], [5.406, 5.714, 16.3], [1.596, 6.18, 18.276], [8.6, 11.024, 23.571], [10.35, 6.097, 21.761], [6.855, 8.836, 19.467], [10.348, 9.877, 23.149], [10.144, 4.078, 15.748], [8.534, 2.715, 15.671], [5.099, 3.326, 23.509], [10.342, 3.372, 21.556], [8.582, 6.423, 18.015], [5.1, 5.766, 23.572], [10.195, 8.977, 19.396], [10.34, 8.624, 21.568], [8.596, 8.581, 23.529], [6.867, 1.887, 17.916], [6.848, 3.37, 21.554], [1.056, 5.384, 16.541], [8.599, 1.96, 22.039], [6.77, 3.262, 19.446], [5.101, 7.209, 22.05], [6.851, 4.619, 23.142], [9.104, 10.502, 15.892], [5.07, 7.481, 19.915], [8.832, 5.792, 16.202], [4.912, 1.07, 17.823], [3.349, 9.875, 23.146], [6.851, 6.095, 21.759], [1.6, 11.022, 23.568], [10.422, 3.531, 19.435], [5.098, 11.022, 23.569], [1.596, 8.581, 23.521], [8.601, 5.768, 23.575], [5.25, 6.056, 18.246], [3.443, 3.612, 19.37], [6.849, 9.875, 23.148], [1.667, 4.586, 19.629], [1.599, 7.21, 22.051], [6.85, 0.842, 21.754], [3.347, 8.62, 21.566], [8.594, 7.605, 19.918], [0.393, 0.864, 14.149], [7.926, 2.613, 8.307], [6.675, 9.252, 13.852], [6.883, 1.171, 14.773], [9.866, 7.739, 14.944], [1.54, 9.916, 20.022], [4.525, 0.787, 12.807], [0.175, 10.816, 18.215], [3.289, 4.185, 15.449], [6.86, 4.167, 15.793], [1.038, 2.891, 15.106], [10.264, 5.057, 13.88], [4.931, 8.436, 15.679], [5.204, 9.881, 19.014]]}, "run_times": ["melt and quench of 2 cells with the learned potential PET-MAD, 64 runs (158 atoms): 1,926 to 5,491 s each on 4 vCPUs (AMD EPYC, Intel Xeon).", "r²SCAN relaxation, 122 runs (158 atoms): 113 to 1,238 s each on 16 vCPUs (AMD EPYC, Intel Xeon).", "HSE06 single point, 3 runs (158 atoms): 436 to 869 s each on 16 vCPUs (AMD EPYC, Intel Xeon)."]}